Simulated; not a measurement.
{"formula": "Zn5Al2S8", "space_group": "I-4m2", "property": "spin–orbit splittings at the band edges", "method": {"name": "r²SCAN with spin–orbit coupling", "program": "dft", "known_error": "In our tests on 11 semiconductors with no atom heavier than tellurium, r²SCAN's split-off energies were typically 5% under the measured ones (in Carrier and Wei, arXiv:cond-mat/0403409), while its gaps are usually too narrow, and its spin splittings have had only one test against measurement (Sakano et al., arXiv:1205.3005)."}, "notes": ["The bands, and so the gap, were made self-consistent with spin–orbit coupling, with no atom moved.", "The remaining notes are on the crystal's structure and ground state.", "The gap in r²SCAN is typically 20 to 30% too narrow, by our tests."], "values": {"r²SCAN_gap_without_the_coupling_eV": 2.95, "r²SCAN_gap_with_the_coupling_eV": 2.94, "valence_top_at": "Γ", "conduction_bottom_at": "Γ", "valence_spin_splitting_meV": 0, "valence_spin_splitting_coefficient_α_eV_Å": "under 0.05", "conduction_spin_splitting_meV": 0, "conduction_spin_splitting_coefficient_α_eV_Å": "under 0.05"}, "structure": {"cell": {"a": 7.563, "c": 10.525}, "sites": [["Zn", "2a", 0, 0, 0], ["Zn", "8h", 0.2377, 0.7377, 0.25], ["Al", "4f", 0, 0.5, 0.0085], ["S", "8i", 0.2446, 0, 0.6147], ["S", "8i", 0.2554, 0, 0.1247]], "relaxed_in": "r²SCAN", "starting_structure": "a calculated one, made by putting other elements into a structure from the Materials Project or the Crystallography Open Database and relaxing it with the learned potential PET-OMat"}, "ground_state": {"method": "r²SCAN", "program": "dft", "energy_above_hull_meV_per_atom": 28, "magnetic_order": "none"}, "notes_on_the_results": {"notes": ["Without the coupling, the valence edge at Γ has three levels within 69 meV. With it, the second pair of levels there lies 24 meV lower than the first, and the third 94 meV lower. The closest fit to one threefold level has a split-off energy of 49 meV. That doesn't count as a value, since unrelated levels can fit so small an energy by chance.", "Without the coupling, the conduction edge isn't a threefold level that lies clear of the other bands, so it gets no split-off energy.", "Spins at the valence edge: the band's two branches lie within 1 meV of each other. Near Γ they have no splitting that is linear in k, or one with a coefficient under 0.05 eV Å. The fit gives about 0.011, which is too small to be resolved here.", "Spins at the conduction edge: the band's two branches lie within 1 meV of each other. Near Γ they have no splitting that is linear in k, or one with a coefficient under 0.05 eV Å."]}, "run_times": {"this_property": ["r²SCAN+SOC single point with band energies (15 atoms, 3×3×3 k-mesh, with a search for the band edges over many further k-points): 34 s on 16 vCPUs (AMD EPYC)."]}}